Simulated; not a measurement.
{"film": "amorphous In–Ga–Zn oxide (In:Ga:Zn = 5:1:6)", "defect": "one added H", "method": "Plane-wave PAW DFT in VASP 6.6.1, with the potentials In_d, Ga_d_GW, Zn, O and H, at 450 eV, in a periodic amorphous cell of about 72 metal atoms, made self-consistent at the one k-point (¼, ¼, ¼). Each run begins with a rough one in PBEsol, which in a charged cell gives a BRMIX warning, as it starts from neutral atoms. Every run is a single point at a structure that r²SCAN relaxed in our DFT code, in a cell that a learned potential had quenched. A defect's structure is a minimum from a search about one site. It needn't be the lowest there, nor its charge the stable one. The cell has one defect for about 100 O, and a uniform background cancels any charge. Its O are matched to the perfect film's by the least movement, which also names any vacant site, and a distance from the defect is from the nearest of that site and its H. The O K edge is the absorption of X-rays by one O's 1s electron, in the dipole approximation, as the mean of three polarisations. The cell is made self-consistent, without spin, with a whole 1s electron or half of one taken from that O and from the cell, in the meta-GGA r²SCAN or LAK. With that density held, the empty levels are found at four special k-points. A line's energy is its level, plus the cost in total energy of the whole hole in the same functional, plus one constant for each method, which puts crystalline ZnO's highest peak at 537.6 eV, the median of seven published spectra, which span 1.1 eV. Lines are Gaussians, 1 eV wide at half height, and there are no vibrations or excitations of a second electron. Everything is for 528 to 548 eV. The edge is where the cross-section first reaches 0.25 Mb, the mean energy is weighted by it, and a peak is a maximum that stands out by 3% of the highest. An initial-state shift is the depth of r²SCAN's 1s level with no hole, less the mean in the perfect cell. For that, the levels of the half of the atoms that lie furthest from the defect are aligned with the perfect cell's. The O is the hydroxyl's, or at a vacancy the one within 4 Å whose level the vacancy changes most, up or down. It's compared with the O at the same site of the perfect film. A film's spectrum would be the mean over all its O. The initial-state shifts aren't corrected for the charged defect's periodic images or background. In, Ga and Zn count as bonded to O within 2.65, 2.35 and 2.5 Å, and to H within 2.45, 2.2 and 2.25, and H to O within 1.3.", "film's_making": "The film is modelled by 7 cubic, periodic and stoichiometric cells of 162 atoms, with no surface and no hydrogen of their own. A learned potential cooled each from a melt, at 10 K/ps from 1,900 to 700 K, at no pressure. 1 more of this film's cells was dropped for beginning to crystallise. r²SCAN relaxed the cells to zero pressure, though a cube keeps a shear stress of about 1 GPa, and aged them: it put a vacancy (neutral, and +2) or a proton at each O, or a hydride beside each metal atom, relaxed, undid that and relaxed again, and kept any form that was over 0.04 eV lower with no O–O or metal–metal bond. A wider search can still find lower ones. A sputtered or ALD film isn't made so, and its structure may differ.", "known_errors": "At three sites in r²SCAN with a whole hole, a 3×3×3 mesh in place of the four k-points changed the cross-section by 1% on average, and moved the edge and peaks by at most 0.1 eV, though a faint peak can come or go. No larger cell was tried, and no second code has repeated a spectrum.", "lab_check": "Six measured peaks of crystalline β-Ga₂O₃, In₂O₃ and Mg(OH)₂ were compared with our nearest ones. On the scale that we had fixed beforehand, from the highest peaks of ZnO and MgO, r²SCAN's with a whole hole were 1.0 eV off on average, or 30% of the peaks' spacing, which misses our bar of 15%. That matched different peaks of MgO, so after seeing the spectra we set the scale here on ZnO alone. On it the miss is 0.5 eV (15%) with a whole hole in either functional, which is no fresh test. Half a hole does as well on the oxides, but gives no separate first peak in the hydroxide. The heights weren't checked, and we found no measured spectrum of a film like these or of a defect.", "series": "O K edges: added H atoms in amorphous In–Ga–Zn oxide (In:Ga:Zn = 5:1:6)", "cell": {"name": "cell 1, site 137", "atoms_with_no_defect": "In30 Ga6 Zn36 O90", "side_Å": 12.66, "film's_density_g/cm³": 6.14}, "charge": "+1", "hydrogen_is": "a hydroxyl", "atoms_within_4_Å_of_the_defect_or_described_below,_by_their_numbers_in_this_cell,_xyz_in_Å": "H 162: 0.00 0.00 0.00; O 97: -0.79 0.37 0.47; O 127: 1.43 -0.78 -0.50; Zn 64: 0.11 0.43 2.18; Zn 70: 1.01 0.80 -1.86; O 137: -0.42 -0.37 -2.34; Zn 67: -2.08 -0.18 -1.26; O 131: 0.54 2.48 -0.97; In 27: 1.13 -2.37 0.93; In 19: -1.50 2.48 0.05; Zn 71: 0.84 -1.92 -2.14; O 99: 0.59 -1.35 2.68; Zn 48: 1.88 2.55 0.52; O 105: 1.70 1.64 2.20; Zn 53: 3.29 -0.26 -0.10; O 81: -0.95 -3.24 0.67; O 112: -3.13 1.40 -0.67; O 89: -3.17 -1.80 -1.05; O 80: -0.30 3.52 1.48; O 93: 3.34 -1.02 1.67; O 139: -2.65 2.03 2.08", "O": "atom 97", "is": "a hydroxyl's O", "neighbours_(and_how_many_O_each_metal_has)": "Zn at 1.94 Å (4 O), Zn at 2.22 Å (5 O), In at 2.26 Å (6 O); H at 0.991 Å", "from_the_defect_Å": 0.99, "in_the_perfect_film": "Zn at 1.88 Å (4 O), Zn at 2.00 Å (5 O), In at 2.13 Å (7 O), Zn at 2.32 Å (5 O)", "moved_from_there_Å": 0.3, "initial-state_shift_in_r²SCAN_eV": 0.66, "of_which_the_change_from_the_perfect_film_eV": 1.33, "absorption_in_the_perfect_film": {"cross-section_in_Mb_at_every_0.5_eV_from_528_eV": {"r²SCAN, whole hole": "0.00 0.00 0.00 0.00 0.01 0.05 0.11 0.21 0.36 0.56 0.79 0.93 0.91 0.88 0.88 0.76 0.62 0.59 0.58 0.54 0.58 0.68 0.75 0.74 0.66 0.56 0.50 0.51 0.53 0.49 0.43 0.39 0.35 0.30 0.30 0.33 0.35 0.35 0.37 0.40 0.42", "r²SCAN, half a hole": "0.00 0.00 0.01 0.02 0.05 0.09 0.16 0.25 0.38 0.55 0.75 0.85 0.85 0.95 1.05 0.92 0.76 0.71 0.64 0.65 0.72 0.80 0.87 0.87 0.79 0.72 0.68 0.67 0.65 0.60 0.55 0.47 0.38 0.36 0.39 0.40 0.39 0.40 0.42 0.45 0.50", "LAK, whole hole": "0.00 0.00 0.00 0.00 0.02 0.05 0.12 0.22 0.38 0.61 0.84 0.94 0.89 0.83 0.82 0.71 0.59 0.57 0.55 0.51 0.56 0.65 0.71 0.70 0.63 0.54 0.48 0.49 0.52 0.48 0.42 0.38 0.34 0.30 0.30 0.33 0.35 0.36 0.37 0.39 0.42"}, "peaks_in_eV_(and_Mb)": {"r²SCAN, whole hole": "533.6 (0.94), 539.2 (0.76), 541.9 (0.53)", "r²SCAN, half a hole": "534.9 (1.05), 539.2 (0.88)", "LAK, whole hole": "533.5 (0.94), 539.2 (0.72), 542.0 (0.52)"}, "edge_eV": {"r²SCAN, whole hole": 531.65, "r²SCAN, half a hole": 531.5, "LAK, whole hole": 531.61}, "mean_energy_eV": {"r²SCAN, whole hole": 538.56, "r²SCAN, half a hole": 538.75, "LAK, whole hole": 538.53}}, "absorption_with_the_defect": {"cross-section_in_Mb_at_every_0.5_eV_from_528_eV": {"r²SCAN, whole hole": "0.00 0.00 0.00 0.00 0.00 0.00 0.00 0.01 0.02 0.06 0.15 0.28 0.45 0.62 0.75 0.82 0.81 0.86 1.08 1.26 1.39 1.40 1.10 0.86 0.79 0.78 0.71 0.55 0.42 0.36 0.37 0.43 0.44 0.39 0.35 0.30 0.28 0.29 0.32 0.38 0.40", "r²SCAN, half a hole": "0.00 0.00 0.00 0.00 0.00 0.00 0.00 0.02 0.05 0.10 0.18 0.28 0.39 0.49 0.59 0.64 0.69 0.83 0.96 0.91 0.99 1.18 1.25 1.19 1.17 1.30 1.18 0.87 0.63 0.53 0.56 0.62 0.59 0.52 0.42 0.36 0.34 0.36 0.42 0.46 0.45", "LAK, whole hole": "0.00 0.00 0.00 0.00 0.00 0.00 0.00 0.00 0.02 0.05 0.13 0.25 0.42 0.62 0.75 0.82 0.81 0.83 1.03 1.27 1.38 1.41 1.14 0.87 0.75 0.73 0.70 0.56 0.43 0.35 0.34 0.39 0.43 0.40 0.35 0.31 0.27 0.28 0.30 0.35 0.39"}, "peaks_in_eV_(and_Mb)": {"r²SCAN, whole hole": "538.3 (1.44), 543.8 (0.45)", "r²SCAN, half a hole": "537.0 (0.96), 539.0 (1.25), 540.6 (1.31), 543.6 (0.62)", "LAK, whole hole": "538.3 (1.42), 544.0 (0.43)"}, "edge_eV": {"r²SCAN, whole hole": 533.41, "r²SCAN, half a hole": 533.37, "LAK, whole hole": 533.51}, "mean_energy_eV": {"r²SCAN, whole hole": 539.34, "r²SCAN, half a hole": 539.97, "LAK, whole hole": 539.35}}, "change_from_the_perfect_film_eV": {"edge": {"r²SCAN, whole hole": 1.76, "r²SCAN, half a hole": 1.87, "LAK, whole hole": 1.9}, "mean energy": {"r²SCAN, whole hole": 0.78, "r²SCAN, half a hole": 1.22, "LAK, whole hole": 0.82}}, "run_times": ["r²SCAN ground state, with core levels and field gradients, in VASP, 2 runs (162 to 163 atoms): 479 to 756 s each on 16 vCPUs (AMD EPYC).", "r²SCAN single point with a core hole, and its absorption at that density, in VASP, 2 runs (162 to 163 atoms): 1,603 to 2,853 s each on 16 vCPUs (AMD EPYC, Intel Xeon).", "r²SCAN single point with half a core hole, and its absorption at that density, in VASP, 2 runs (162 to 163 atoms): 1,881 to 2,042 s each on 16 vCPUs (AMD EPYC).", "LAK single point with a core hole, and its absorption at that density, in VASP, 2 runs (162 to 163 atoms): 2,310 to 2,691 s each on 16 vCPUs (AMD EPYC).", "LAK ground state, with core levels and field gradients, in VASP, 2 runs (162 to 163 atoms): 500 to 650 s each on 16 vCPUs (AMD EPYC)."]}